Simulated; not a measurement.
{"formula": "BiMgZnO4", "space_group": "Imma", "property": "orbital make-up of the electronic states", "method": {"name": "r²SCAN, with Löwdin's projections of the states", "program": "our DFT code", "known_error": "In our tests on 61 crystals, our DFT code and VASP agreed within 0.05 eV on a centre and 1 point on a share nine times in ten, but another choice of orbitals often changes a share by 10 to 60% of itself, and typically moves a centre by 0.1 eV, or by 0.3 for an early metal's d and 0.7 for a metal's p."}, "notes": ["Our DFT code projects the states on free atoms' orbitals, made orthogonal by Löwdin's method, and our own script averages over energy, so counts and shares are approximate.", "A shell's centre is the mean energy of the middle 80% of its filled states, over all its element's atoms, and its marks are the means around their 10% and 90% points. Its count includes its share of the bonds, so a formally empty shell has one too.", "What a shell has below the lowest energy that is counted, as in the 2s bands of N, O and F, is left out, so its count can be short.", "In our tests against measurement (in arXiv:1505.05245 and arXiv:2007.11150), r²SCAN put the d states of Zn and Cd 1.6 to 3.2 eV too high.", "Energies are from the valence-band top, and states are counted down to −12 eV, or −17 for Bi 6s and Zn 3d. A shell may have gaps between its marks, so its centre is a mean and needn't be a level. Weight in a distant band can pull a mark far out, and the centre too.", "The shares of the highest filled and the lowest empty state are means over any states that are degenerate with them. Those within 0.3 eV can differ, since a flatter band nearby can outweigh that state.", "The rest of the states lies in shells that aren't named, such as most elements' outer s, or in no orbital, as between the atoms. Most metals' empty p shells aren't projected on, so their neighbours' counts and shares take in part of that weight.", "These states are calculated without spin–orbit coupling, which would split Bi 6p.", "The remaining notes are on the crystal's structure and ground state.", "The gap of an oxide of Zn, Cd, In or tetravalent Sn in r²SCAN is often half the real one.", "r²SCAN can choose the wrong magnetic order, or give one to a crystal that really has none."], "caution": "The crystal's structure or ground state is in some doubt; see the notes after the results.", "structure": {"cell": {"a": 6.204, "b": 6.528, "c": 8.766}, "sites": [["Bi", "4a", 0, 0, 0], ["Mg", "4c", 0.25, 0.25, 0.25], ["Zn", "4e", 0, 0.25, 0.6345], ["O", "8h", 0, 0.0213, 0.2503], ["O", "8i", 0.2487, 0.25, 0.0103]], "relaxed_in": "r²SCAN", "starting_structure": "a calculated one from the Alexandria database"}, "values": {"filled_shells": {"Bi 6s": {"electrons_per_atom": 1.5, "centre_eV": -9.44, "lower_mark_eV": -10.9, "upper_mark_eV": -0.6}, "Bi 6p": {"electrons_per_atom": 1.2, "centre_eV": -5.44, "lower_mark_eV": -7.0, "upper_mark_eV": -3.8}, "Zn 3d": {"electrons_per_atom": 9.9, "centre_eV": -6.05, "lower_mark_eV": -6.7, "upper_mark_eV": -4.0}, "O 2p": {"electrons_per_atom": 5.2, "centre_eV": -3.89, "lower_mark_eV": -6.6, "upper_mark_eV": -2.3}}, "shares_within_0.3_eV_of_the_valence_band_top_percent": {"O 2p": 69, "Bi 6s": 25, "Zn 3d": 1, "the rest": 4}, "shares_within_0.3_eV_of_the_conduction_band_bottom_percent": {"O 2p": 69, "Bi 6s": 25, "Zn 3d": 1, "the rest": 5}, "shares_of_the_highest_filled_state_percent": {"O 2p": 70, "Bi 6s": 26, "Zn 3d": 1, "the rest": 3}, "shares_of_the_lowest_empty_state_percent": {"O 2p": 67, "Bi 6s": 20, "Bi 6p": 2, "the rest": 11}}, "ground_state": {"method": "r²SCAN", "program": "our DFT code", "energy_above_hull_meV_per_atom": 128, "magnetic_order": "antiferromagnetic"}, "notes_on_the_results": {"notes": ["The remaining notes are on the crystal's structure and ground state.", "By the formula's charges, its Bi has a partly filled s shell, so in the real crystal those ions may split into two valences, and have no moments. In our tests the lowest forms of BaBiO₃, SrBiO₃ and BiO₂ had two Bi sites and no moments."]}, "run_times": {"this_property": ["Our DFT code, r²SCAN single point with density of states (28 atoms, 144 k-points, 567-point k-mesh for the density of states, spin-polarised): 67 s on 16 vCPUs (AMD EPYC)."]}}